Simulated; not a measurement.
{"material": "amorphous Be₀.₈In₀.₂O₁.₁ on GaN", "family": "amorphous insulators on GaN and silicon carbide", "design": {"channel": "GaN", "host": "Be", "guest": "In", "share": 0.2, "nitrogen": 0}, "what": "one cell of amorphous Be₀.₈In₀.₂O₁.₁", "formula": "Be56In14O77", "method": "Quenched from the melt with the learned potential PET-MAD, which also gave the vibrations, and relaxed with its cell in r²SCAN (our DFT code). The gap with vibrations is from one snapshot, so its difference from the gap at rest is noisy. A gap is at Γ. It passes over one filled level for every 20 anions, and up to as many empty ones that are spread over fewer than ten atoms. The optical permittivity is from r²SCAN in VASP.", "check_against_measurements": {"summary": "Barriers for holes were compared with 18 photoemission values from three groups, mostly of simple oxides on GaN. A change of insulator within one group's values was 0.63 eV off, against 1.03 eV for predicting no change, but among the metal oxides alone it was hardly better than predicting no change. Barriers for electrons failed the same check (1.6 eV off, no better than no change), and oxynitrides, the interface's own dipole and the other properties are unchecked.", "properties": {"barrier for holes": {"bar": "missed, with an error in a change of 0.63 eV, where 0.5 was allowed and predicting no change gives 1.03", "least_change_taken_as_resolved": "0.65 eV"}}, "failed": {"barrier for electrons": "an error in a change of 1.63 eV, against a bar of 0.50 and 1.60 for predicting no change"}}, "known_limit": "Against 12 measured cases on GaN and SiC, ten of this method's conduction edges were within about 0.8 eV, as often high as low. MgO's was about 3 eV too low, and that of an oxide of Al and Ti 1.5 eV too high. So a change in the barrier for electrons between insulators was no better than predicting none.", "caveats": ["By our own rule, a cell is partly crystallised if its cations' strongest Bragg peak is over half a perfect crystal's. Glassy ones have 0.15 to 0.4 of it, and some lie between.", "The hybrid's gaps of these glasses can miss those of real films by about 2 eV either way. Silica's is 9.9 eV against a measured 8.9 (Afanas'ev and Stesmans, 2000), and MgO's barriers on GaN are 2.3 eV for holes and 0.1 for electrons, against a measured 1.2 and 2.8 (Supardan and colleagues, 2019)."], "quench_ps": 15.3, "partly_crystallised": false, "density_g_cm3": 4.028, "optical_permittivity_zz": 3.217, "gap_ev": {"r2scan": 2.983, "hse06": 4.048, "dielectric_dependent_pbe0": 5.391, "dielectric_dependent_pbe0_with_vibrations": 5.319}, "cations": {"Be": {"anions_around": 3.714, "median_bond_angstrom": 1.616}, "In": {"anions_around": 5.643, "median_bond_angstrom": 2.173}}, "largest_force_left_ev_angstrom": 0.037, "structure_from_learned_potential": {"lattice_angstrom": [[11.151, 0.0, 0.0], [0.0, 11.151, 0.0], [0.0, 0.0, 11.151]], "sites_fractional": [["Be", 0.5101, 0.4712, 0.5574], ["Be", 0.2081, 0.5432, 0.0197], ["O", 0.3487, 0.2965, 0.1942], ["O", 0.3248, 0.5063, 0.9262], ["O", 0.4612, 0.67, 0.0876], ["O", 0.7251, 0.095, 0.3715], ["O", 0.2406, 0.7519, 0.5718], ["O", 0.7508, 0.6718, 0.5947], ["Be", 0.5963, 0.4068, 0.7577], ["O", 0.7794, 0.4157, 0.2155], ["O", 0.9132, 0.962, 0.2916], ["Be", 0.8089, 0.9347, 0.5799], ["O", 0.5635, 0.3124, 0.2916], ["In", 0.069, 0.3209, 0.445], ["O", 0.2074, 0.9648, 0.9415], ["O", 0.1893, 0.6755, 0.9692], ["O", 0.785, 0.0544, 0.0265], ["Be", 0.6519, 0.3432, 0.1822], ["Be", 0.3386, 0.2282, 0.074], ["Be", 0.0136, 0.8913, 0.5855], ["In", 0.8617, 0.7649, 0.1863], ["O", 0.2654, 0.8186, 0.3323], ["Be", 0.229, 0.8903, 0.5969], ["O", 0.5919, 0.5079, 0.4433], ["Be", 0.1965, 0.2155, 0.6748], ["O", 0.8381, 0.6816, 0.3693], ["O", 0.7898, 0.2051, 0.8534], ["O", 0.5812, 0.1038, 0.9143], ["Be", 0.341, 0.1096, 0.5141], ["Be", 0.0811, 0.0125, 0.7712], ["Be", 0.9179, 0.1527, 0.8702], ["Be", 0.1, 0.4342, 0.1212], ["Be", 0.3236, 0.3745, 0.887], ["O", 0.4182, 0.2823, 0.9558], ["Be", 0.9173, 0.5319, 0.8204], ["Be", 0.5128, 0.6032, 0.3724], ["O", 0.2041, 0.5927, 0.7369], ["O", 0.8713, 0.6532, 0.7998], ["O", 0.9533, 0.8906, 0.0637], ["O", 0.8363, 0.202, 0.5808], ["In", 0.0332, 0.6407, 0.3962], ["Be", 0.8832, 0.7008, 0.6661], ["O", 0.0939, 0.4584, 0.9861], ["O", 0.668, 0.286, 0.0486], ["Be", 0.2749, 0.2569, 0.3116], ["O", 0.7955, 0.863, 0.8857], ["Be", 0.4754, 0.1773, 0.8531], ["Be", 0.3558, 0.3446, 0.5189], ["Be", 0.9576, 0.1379, 0.5781], ["Be", 0.5093, 0.0391, 0.038], ["O", 0.175, 0.1175, 0.783], ["In", 0.5362, 0.8763, 0.4903], ["O", 0.499, 0.3262, 0.5231], ["O", 0.7339, 0.8774, 0.4649], ["Be", 0.8601, 0.9498, 0.9764], ["Be", 0.026, 0.1993, 0.2443], ["O", 0.7268, 0.3665, 0.7074], ["Be", 0.9749, 0.9511, 0.4091], ["Be", 0.5062, 0.5772, 0.1809], ["Be", 0.5932, 0.3614, 0.4227], ["O", 0.7249, 0.3264, 0.4539], ["Be", 0.0529, 0.2226, 0.0557], ["O", 0.0772, 0.2023, 0.5945], ["Be", 0.1586, 0.4556, 0.7264], ["Be", 0.8526, 0.926, 0.7699], ["O", 0.8621, 0.4321, 0.905], ["In", 0.5496, 0.1262, 0.3192], ["O", 0.5491, 0.4478, 0.1209], ["O", 0.2671, 0.3654, 0.4095], ["In", 0.1302, 0.821, 0.0461], ["O", 0.9507, 0.0242, 0.823], ["O", 0.8977, 0.8422, 0.6559], ["O", 0.3616, 0.0714, 0.0959], ["In", 0.3951, 0.6604, 0.6492], ["Be", 0.706, 0.0128, 0.1283], ["Be", 0.5465, 0.3558, 0.9997], ["Be", 0.4361, 0.0021, 0.6682], ["Be", 0.2448, 0.4891, 0.4862], ["O", 0.5052, 0.8716, 0.6727], ["O", 0.2031, 0.5149, 0.1629], ["Be", 0.9174, 0.3665, 0.2503], ["Be", 0.1559, 0.228, 0.8758], ["O", 0.1343, 0.4521, 0.5738], ["In", 0.6826, 0.1604, 0.6919], ["O", 0.0195, 0.3281, 0.1555], ["In", 0.746, 0.486, 0.0411], ["Be", 0.7693, 0.7412, 0.4763], ["In", 0.3078, 0.9918, 0.2724], ["Be", 0.0017, 0.4956, 0.6184], ["O", 0.524, 0.2701, 0.7479], ["O", 0.7842, 0.6679, 0.0373], ["In", 0.5501, 0.8124, 0.1731], ["O", 0.6459, 0.6986, 0.825], ["O", 0.3201, 0.2235, 0.5973], ["Be", 0.0109, 0.3916, 0.8998], ["Be", 0.6627, 0.6326, 0.6968], ["Be", 0.128, 0.8332, 0.3001], ["Be", 0.1432, 0.6704, 0.6417], ["O", 0.4919, 0.9338, 0.3189], ["O", 0.1391, 0.9412, 0.197], ["O", 0.0464, 0.7332, 0.2293], ["In", 0.6031, 0.897, 0.8369], ["O", 0.0166, 0.4564, 0.7614], ["Be", 0.2656, 0.6357, 0.8575], ["In", 0.4965, 0.6109, 0.9209], ["O", 0.3646, 0.1378, 0.3773], ["O", 0.4455, 0.7058, 0.4645], ["Be", 0.2741, 0.0306, 0.8362], ["O", 0.9182, 0.244, 0.3397], ["Be", 0.7821, 0.7182, 0.8922], ["O", 0.8935, 0.4413, 0.5532], ["O", 0.3285, 0.9805, 0.5641], ["O", 0.2206, 0.3343, 0.7927], ["Be", 0.2964, 0.725, 0.431], ["In", 0.7863, 0.5009, 0.4013], ["O", 0.3803, 0.7137, 0.8213], ["O", 0.5597, 0.5325, 0.6798], ["O", 0.7214, 0.8959, 0.2095], ["O", 0.3996, 0.0582, 0.7955], ["O", 0.5327, 0.9009, 0.0094], ["Be", 0.8002, 0.2078, 0.4178], ["O", 0.0148, 0.2459, 0.9111], ["Be", 0.2357, 0.0651, 0.033], ["O", 0.0075, 0.1176, 0.131], ["O", 0.3654, 0.4904, 0.564], ["Be", 0.4685, 0.2281, 0.6231], ["Be", 0.9951, 0.9893, 0.1711], ["O", 0.935, 0.0084, 0.5298], ["O", 0.5227, 0.0967, 0.5896], ["O", 0.2233, 0.5996, 0.3957], ["Be", 0.8004, 0.3433, 0.5828], ["O", 0.147, 0.1944, 0.3155], ["O", 0.5889, 0.0796, 0.1467], ["O", 0.9798, 0.4695, 0.3359], ["O", 0.2023, 0.2018, 0.0128], ["O", 0.0569, 0.8469, 0.4424], ["O", 0.5942, 0.6584, 0.2699], ["O", 0.7389, 0.9838, 0.6964], ["Be", 0.703, 0.1626, 0.9735], ["O", 0.1185, 0.9206, 0.6741], ["Be", 0.4501, 0.3875, 0.228], ["Be", 0.7931, 0.3401, 0.8252], ["Be", 0.7726, 0.9669, 0.3331], ["O", 0.5979, 0.449, 0.8983], ["Be", 0.2764, 0.5377, 0.2741], ["O", 0.0101, 0.6444, 0.5965], ["O", 0.4158, 0.5218, 0.2829]]}, "structure_after_r2scan": {"lattice_angstrom": [[11.169, -0.153, 0.147], [-0.153, 11.249, -0.249], [0.147, -0.249, 10.982]], "sites_fractional": [["Be", 0.5103, 0.4717, 0.5618], ["Be", 0.2102, 0.5463, 0.0239], ["O", 0.351, 0.2942, 0.1935], ["O", 0.3256, 0.5066, 0.9225], ["O", 0.4704, 0.6615, 0.087], ["O", 0.7239, 0.0944, 0.371], ["O", 0.2409, 0.7543, 0.5719], ["O", 0.7551, 0.6626, 0.5892], ["Be", 0.6031, 0.4024, 0.7578], ["O", 0.7803, 0.4129, 0.2154], ["O", 0.9177, 0.9626, 0.2963], ["Be", 0.8097, 0.931, 0.5831], ["O", 0.564, 0.309, 0.292], ["In", 0.064, 0.327, 0.4465], ["O", 0.1858, 0.9724, 0.9242], ["O", 0.2033, 0.679, 0.9797], ["O", 0.7846, 0.0608, 0.0278], ["Be", 0.6544, 0.3368, 0.1812], ["Be", 0.3373, 0.2301, 0.0685], ["Be", 0.0124, 0.8918, 0.5924], ["In", 0.8619, 0.7688, 0.1883], ["O", 0.2663, 0.8132, 0.3255], ["Be", 0.223, 0.8906, 0.5984], ["O", 0.593, 0.5088, 0.4441], ["Be", 0.192, 0.2178, 0.6717], ["O", 0.8427, 0.6813, 0.3667], ["O", 0.7892, 0.2035, 0.8513], ["O", 0.5767, 0.098, 0.9117], ["Be", 0.3264, 0.1074, 0.5085], ["Be", 0.0841, 0.0018, 0.7987], ["Be", 0.9124, 0.1519, 0.8787], ["Be", 0.0995, 0.4363, 0.1239], ["Be", 0.3232, 0.3743, 0.8846], ["O", 0.4176, 0.2843, 0.9521], ["Be", 0.9144, 0.5327, 0.826], ["Be", 0.5175, 0.6028, 0.3741], ["O", 0.2021, 0.6012, 0.7411], ["O", 0.8699, 0.6514, 0.8006], ["O", 0.9522, 0.892, 0.0627], ["O", 0.8363, 0.2006, 0.5737], ["In", 0.0381, 0.6427, 0.3904], ["Be", 0.8856, 0.6974, 0.6655], ["O", 0.0899, 0.4676, 0.9906], ["O", 0.6629, 0.281, 0.0454], ["Be", 0.2733, 0.2554, 0.3108], ["O", 0.7897, 0.8634, 0.8897], ["Be", 0.4759, 0.1761, 0.8519], ["Be", 0.3558, 0.343, 0.5208], ["Be", 0.9575, 0.1398, 0.5785], ["Be", 0.5039, 0.0362, 0.037], ["O", 0.1677, 0.1216, 0.7768], ["In", 0.5416, 0.8784, 0.4858], ["O", 0.4976, 0.3267, 0.5239], ["O", 0.7358, 0.8739, 0.4665], ["Be", 0.8648, 0.9568, 0.9738], ["Be", 0.0251, 0.2014, 0.2423], ["O", 0.7348, 0.3655, 0.7121], ["Be", 0.9791, 0.9501, 0.4137], ["Be", 0.5106, 0.5742, 0.1815], ["Be", 0.5952, 0.3626, 0.4233], ["O", 0.7241, 0.3278, 0.4577], ["Be", 0.0543, 0.2226, 0.0537], ["O", 0.0752, 0.2083, 0.5914], ["Be", 0.1581, 0.461, 0.729], ["Be", 0.8476, 0.9241, 0.7744], ["O", 0.861, 0.4344, 0.9133], ["In", 0.5476, 0.1262, 0.3289], ["O", 0.5533, 0.4449, 0.1243], ["O", 0.2725, 0.3642, 0.4125], ["In", 0.1228, 0.8215, 0.0379], ["O", 0.9461, 0.0197, 0.84], ["O", 0.8933, 0.839, 0.6567], ["O", 0.3534, 0.0684, 0.0836], ["In", 0.3942, 0.6725, 0.6459], ["Be", 0.7032, 0.0175, 0.1298], ["Be", 0.5481, 0.3537, 0.9995], ["Be", 0.4313, 0.0052, 0.6617], ["Be", 0.25, 0.4893, 0.4882], ["O", 0.4977, 0.8762, 0.6698], ["O", 0.2085, 0.5114, 0.1649], ["Be", 0.9157, 0.3652, 0.2479], ["Be", 0.1514, 0.2324, 0.8718], ["O", 0.1369, 0.4562, 0.576], ["In", 0.6838, 0.1553, 0.6885], ["O", 0.0213, 0.3263, 0.1532], ["In", 0.7405, 0.494, 0.0499], ["Be", 0.7711, 0.7396, 0.4751], ["In", 0.3178, 0.9806, 0.2582], ["Be", 0.0048, 0.4986, 0.6214], ["O", 0.5301, 0.2648, 0.7452], ["O", 0.7782, 0.6735, 0.0384], ["In", 0.558, 0.8079, 0.1685], ["O", 0.6465, 0.6992, 0.8214], ["O", 0.3197, 0.2224, 0.5962], ["Be", 0.0071, 0.3959, 0.9047], ["Be", 0.6665, 0.625, 0.6955], ["Be", 0.1309, 0.8325, 0.2957], ["Be", 0.1433, 0.6745, 0.6451], ["O", 0.4935, 0.9309, 0.3175], ["O", 0.1415, 0.9399, 0.1968], ["O", 0.0463, 0.7334, 0.2235], ["In", 0.598, 0.8923, 0.835], ["O", 0.0156, 0.46, 0.7652], ["Be", 0.2717, 0.6374, 0.8604], ["In", 0.5004, 0.6032, 0.9129], ["O", 0.3563, 0.1318, 0.3716], ["O", 0.447, 0.7086, 0.461], ["Be", 0.2673, 0.0431, 0.8246], ["O", 0.9143, 0.2465, 0.3348], ["Be", 0.778, 0.7209, 0.893], ["O", 0.9012, 0.4359, 0.5529], ["O", 0.3201, 0.9834, 0.5639], ["O", 0.2174, 0.3379, 0.791], ["Be", 0.2978, 0.7259, 0.4269], ["In", 0.7899, 0.5023, 0.4094], ["O", 0.3895, 0.7131, 0.8246], ["O", 0.566, 0.523, 0.6852], ["O", 0.7241, 0.9014, 0.2066], ["O", 0.3943, 0.0666, 0.7898], ["O", 0.5245, 0.8974, 0.0099], ["Be", 0.7994, 0.2091, 0.4169], ["O", 0.0116, 0.2494, 0.9129], ["Be", 0.2243, 0.0682, 0.0275], ["O", 0.015, 0.1138, 0.1264], ["O", 0.3686, 0.4956, 0.5684], ["Be", 0.47, 0.2257, 0.6191], ["Be", 0.9998, 0.9897, 0.1727], ["O", 0.9373, 0.0062, 0.5389], ["O", 0.5252, 0.0938, 0.5783], ["O", 0.2263, 0.597, 0.3978], ["Be", 0.8031, 0.3416, 0.5845], ["O", 0.1414, 0.2019, 0.3155], ["O", 0.5823, 0.0769, 0.1494], ["O", 0.9801, 0.4717, 0.3331], ["O", 0.2017, 0.205, 0.0071], ["O", 0.0599, 0.8488, 0.4432], ["O", 0.5999, 0.6592, 0.27], ["O", 0.7375, 0.9814, 0.7003], ["Be", 0.6989, 0.1597, 0.9722], ["O", 0.1143, 0.9131, 0.6855], ["Be", 0.4538, 0.3847, 0.2308], ["Be", 0.7926, 0.3387, 0.832], ["Be", 0.7761, 0.9711, 0.3306], ["O", 0.6025, 0.4458, 0.9008], ["Be", 0.2825, 0.5351, 0.2754], ["O", 0.012, 0.6447, 0.5972], ["O", 0.42, 0.5203, 0.2857]]}, "run_times": ["r²SCAN and HSE06 on the channel's crystal in our DFT code (4 atoms): 11 s on 16 vCPUs (Intel Xeon).", "melt, quench and vibrations of the glass with PET-MAD, 6 runs (147 atoms): 3,215 to 3,919 s each on 4 vCPUs (AMD EPYC).", "r²SCAN relaxation of the glass in our DFT code, 6 runs (147 atoms): 202 to 343 s each on 16 vCPUs (Intel Xeon).", "levels of the glass in our DFT code, once with HSE06 and twice with dielectric-dependent PBE0, 6 runs (147 atoms): 255 to 648 s each on 16 vCPUs (Intel Xeon).", "melt and quench of the insulator on the channel with PET-MAD, 10 runs (324 atoms): 905 to 3,066 s each on 16 vCPUs (AMD EPYC, Intel Xeon).", "r²SCAN relaxation of the stack in our DFT code, 10 runs (414 atoms): 380 to 830 s each on 16 vCPUs (Intel Xeon)."]}